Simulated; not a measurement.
{"formula": "C6H2Cl3NO2", "space_group": "P-1", "property": "relaxed structure and formation energy", "method": {"name": "r²SCAN+rVV10", "program": "dft", "known_error": "On molecular and organic crystals with hydrogen in our tests, none with a Hubbard U, it put 14 formation energies 0.1 eV per atom below their measured enthalpies, and made volumes 5% too small, on average. Its competing phases and elements may have used any of our builds. Put on one zero, their energies agreed within 0.13 meV per atom in nine of ten, but about one magnetic run in fifty ended in another state."}, "notes": ["The hull is built from a list of measured and predicted phases of these elements, in the same method. Most of those were relaxed by a learned potential and then loosely by DFT, which in a few left the potential's cell as it was.", "The cohesive energy is relative to free atoms, and not to free molecules.", "An organic compound can lie far above the hull and still keep, since its bonds change only over high barriers.", "The groups are judged by their atoms' distances, and leave out bonds to metals.", "A label such as C1 counts that element's sites, in the structure's order.", "The formation energy is relative to graphite, H₂ molecules, O₂ molecules, N₂ molecules and Cl₂ molecules.", "Our list of phases has no other structure of this formula, so none was compared.", "In a crystal of molecules, the gap in r²SCAN+rVV10 was typically 35 to 45% narrower than by G₀W₀ in our tests."], "values": {"formation_energy_eV_per_atom": -0.116, "energy_above_hull_meV_per_atom": 405, "cohesive_energy_eV_per_atom": 4.78, "band_gap_eV": 2.65, "gap_is_direct": false, "least_direct_gap_eV": 2.68, "density_g_per_cm3": 1.94, "volume_Å3_per_atom": 13.84, "magnetic_order": "none", "covalent_groups_of_non_metals_per_formula_unit": {"C6H2Cl3NO2": 1}, "dimensions_of_bonding": 0, "is_polar": false, "nearest_neighbours_Å": {"C–H": 1.08, "O–N": 1.22, "C–C": 1.38, "C–Cl": 1.7}, "neighbours": {"C1, C4, C5, C8, C10 and C12": "2 C at 1.38 to 1.40 Å (119 to 121° apart) and 1 Cl at 1.70 to 1.72 Å", "C2 and C9": "2 C at 1.38 Å and 1 N at 1.46 Å", "C3, C6, C7 and C11": "1 H at 1.08 Å and 2 C at 1.38 to 1.39 Å (C–C–C 118°)", "H1, H2, H3 and H4": "1 C at 1.08 Å", "O1, O2, O3 and O4": "1 N at 1.22 to 1.23 Å", "N1 and N2": "2 O at 1.22 to 1.23 Å (124° apart) and 1 C at 1.46 Å", "Cl1, Cl2, Cl3, Cl4, Cl5 and Cl6": "1 C at 1.70 to 1.72 Å"}, "lowest_mixture_of_other_formulas": [{"formula": "C", "share_of_atoms": 0.298}, {"formula": "C2Cl6", "space_group": "Pnma", "share_of_atoms": 0.238, "formation_energy_eV_per_atom": -0.301, "structure_is_from": "the Materials Project"}, {"formula": "CO2", "space_group": "Pa-3", "share_of_atoms": 0.214, "formation_energy_eV_per_atom": -1.384, "structure_is_from": "the Materials Project"}, {"formula": "NH4Cl", "space_group": "P-43m", "share_of_atoms": 0.214, "formation_energy_eV_per_atom": -0.706, "structure_is_from": "the Materials Project"}, {"formula": "N2", "space_group": "P4_2/mnm", "share_of_atoms": 0.036, "formation_energy_eV_per_atom": -0.047, "structure_is_from": "the Materials Project"}], "energy_above_that_mixture_meV_per_atom": 405}, "measured": ["The calculation began from the structure of COD 2010493 (doi:10.1107/S0108270194002957).", "Measured: volume 14.80 Å³/atom (293 K, diffraction)."], "structure": {"cell": {"a": 7.329, "b": 7.666, "c": 14.233, "alpha": 84.88, "beta": 78.54, "gamma": 82.37}, "sites": [["C", "2i", 0.0286, 0.2492, 0.4891], ["C", "2i", 0.0709, 0.5305, 0.6613], ["C", "2i", 0.1146, 0.3984, 0.3319], ["C", "2i", 0.1636, 0.2889, 0.4081], ["C", "2i", 0.1585, 0.6776, 0.5079], ["C", "2i", 0.209, 0.5664, 0.5829], ["C", "2i", 0.2029, 0.0606, 0.9405], ["C", "2i", 0.2213, 0.1027, 0.0306], ["C", "2i", 0.2551, 0.8874, 0.9165], ["C", "2i", 0.291, 0.9745, 0.0954], ["C", "2i", 0.326, 0.7567, 0.9777], ["C", "2i", 0.3447, 0.8016, 0.067], ["H", "2i", 0.1494, 0.1599, 0.8906], ["H", "2i", 0.2185, 0.4301, 0.2696], ["H", "2i", 0.3522, 0.5077, 0.5806], ["H", "2i", 0.3666, 0.6236, 0.9558], ["O", "2i", 0.0033, 0.3842, 0.8105], ["O", "2i", 0.155, 0.9502, 0.7723], ["O", "2i", 0.2823, 0.33, 0.7262], ["O", "2i", 0.2992, 0.6901, 0.7985], ["N", "2i", 0.1233, 0.4066, 0.7383], ["N", "2i", 0.2353, 0.8393, 0.8221], ["Cl", "2i", 0.0898, 0.1158, 0.5831], ["Cl", "2i", 0.1552, 0.3161, 0.0631], ["Cl", "2i", 0.3129, 0.0271, 0.2061], ["Cl", "2i", 0.3285, 0.7225, 0.4101], ["Cl", "2i", 0.3947, 0.2051, 0.4027], ["Cl", "2i", 0.4429, 0.6442, 0.1414]], "relaxed_in": "r²SCAN+rVV10", "before_relaxation": {"source": "a measured one from the Crystallography Open Database", "space_group": "P-1", "cell": {"a": 7.548, "b": 7.842, "c": 14.45, "alpha": 84.38, "beta": 78.92, "gamma": 81.9}, "sites": [["C", "2i", 0.0246, 0.2502, 0.4899], ["C", "2i", 0.0742, 0.5367, 0.6597], ["C", "2i", 0.1056, 0.3969, 0.3343], ["C", "2i", 0.1509, 0.2897, 0.4124], ["C", "2i", 0.157, 0.6811, 0.5076], ["C", "2i", 0.2041, 0.5703, 0.5853], ["C", "2i", 0.2075, 0.0607, 0.9378], ["C", "2i", 0.2211, 0.1, 0.0267], ["C", "2i", 0.2571, 0.8918, 0.916], ["C", "2i", 0.2868, 0.9738, 0.0916], ["C", "2i", 0.3271, 0.763, 0.9761], ["C", "2i", 0.3388, 0.8089, 0.0652], ["H", "2i", 0.1631, 0.1468, 0.8933], ["H", "2i", 0.1979, 0.4224, 0.2788], ["H", "2i", 0.3274, 0.5193, 0.5853], ["H", "2i", 0.3649, 0.647, 0.9574], ["O", "2i", 0.0117, 0.3958, 0.8073], ["O", "2i", 0.1707, 0.954, 0.7721], ["O", "2i", 0.2822, 0.3483, 0.7271], ["O", "2i", 0.305, 0.7007, 0.7993], ["N", "2i", 0.1279, 0.4176, 0.7372], ["N", "2i", 0.2451, 0.8449, 0.8217], ["Cl", "2i", 0.0847, 0.1209, 0.5835], ["Cl", "2i", 0.1544, 0.3091, 0.0583], ["Cl", "2i", 0.3036, 0.0248, 0.2016], ["Cl", "2i", 0.3222, 0.7234, 0.4122], ["Cl", "2i", 0.3783, 0.2077, 0.4055], ["Cl", "2i", 0.4305, 0.6508, 0.1398]]}}, "notes_on_the_results": {"notes": ["DFT reaches this structure both by itself and after a learned potential has taken the relaxation's first steps. No distortion of lower symmetry was looked for, except any that an order of spins or orbitals brings, so the crystal may be unstable against one.", "Its volume ends 6% smaller than in the measured structure from which it began. The calculation leaves out thermal and zero-point expansion.", "The strongest bonds, judged by their lengths, form separate C₆H₂O₂NCl₃ groups, and the shortest contact between those is H–O at 2.25 Å. Between atoms other than H it is O–N at 2.94 Å.", "The relaxed crystal is itself among the listed phases, and the Materials Project or the COD lists a sample in its space group.", "No moments survive from a start with parallel spins.", "The band gap is indirect, from the zone-boundary point k = (0, 0.5, 0) to a point near k = (0.17, −0.23, 0). At their nearest, the two edges' k-points lie 0.25 Å⁻¹ apart. The least direct gap lies at the zone-boundary point k = (0, 0.5, 0). Here k is in the reciprocal axes of the conventional cell."]}, "run_times": {"relaxation_and_ground_state": ["The learned potential PET-MAD, first guess at the structure, which DFT may not use (56 atoms): 32 s on 4 vCPUs (AMD EPYC).", "r²SCAN+rVV10 single point, 2 runs (56 atoms, spin-polarised): 16 s (12 k-points) and 37 s (18 k-points) on 16 vCPUs.", "r²SCAN+rVV10 relaxation, 4 runs (56 atoms): from 9 s (18 k-points, 2 steps) to 2.0 min (60 k-points, 2 steps) on 16 vCPUs, summing to 3.4 min.", "r²SCAN+rVV10 single point with band energies, 2 runs (56 atoms, 18 k-points): 68 s (bands at 96 k-points) and 86 s (bands at 85 k-points) on 16 vCPUs (Intel Xeon).", "Together these used 1.9 vCPU-hours."]}}